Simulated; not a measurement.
{"formula": "PrAuSb2", "space_group": "P4/nmm", "property": "surface energy and work function", "of": {"face": "(1 1 2)", "termination": "Sb, with Pr2Au2Sb2 at 0.42 Å beneath it as cut"}, "method": {"name": "r²SCAN+rVV10 on a slab", "program": "our DFT code", "known_error": "In our r²SCAN tests, work functions were 0.2 eV too low on average and up to 0.7 (37 faces of 16 crystals), and five elements' mean surface energies within 21% of measurement; compounds' are untested."}, "notes": ["The surface stress is rough: in our test on one face of a metal, it went from 0.8 to 1.9 N/m with the mesh and the thickness.", "The slab is bare and stoichiometric. A learned potential (PET-OMat) chose its cut and starting positions, from which r²SCAN+rVV10 relaxed it. A reconstruction may have been missed, and no other thickness was tried.", "The values leave out spin–orbit coupling.", "The remaining notes are on the crystal's structure and ground state.", "Pr is calculated as trivalent, with its 4f electrons held in the core, so their moment and levels are left out. Its PAW file is pslibrary's, regenerated with an added f projector that was set by agreement with VASP.", "The ground state's values with spin–orbit coupling are our DFT code's without it, plus the changes that VASP finds in r²SCAN, since our DFT code can't add it with our PAW files that hold 4f electrons in the core."], "values": {"surface_energy_J_per_m2": 0.9, "work_function_eV": 4.31, "tensile_surface_stress_averaged_over_directions_N_per_m": 1.4, "outer_atoms_move_out_from_slab_middle_A": {"Sb": 0.23}}, "structure": {"origin_choice": 2, "cell": {"a": 4.403, "c": 10.494}, "sites": [["Pr", "2c", 0.25, 0.25, 0.2564], ["Au", "2a", 0.75, 0.25, 0], ["Sb", "2b", 0.75, 0.25, 0.5], ["Sb", "2c", 0.25, 0.25, 0.8286]], "relaxed_in": "r²SCAN+rVV10", "starting_structure": "a calculated one from the Materials Project", "slab": {"atoms": 32, "thickness_A": 10.7, "surface_cell": {"a": 6.23, "b": 12.2, "gamma": 90.0}}}, "ground_state": {"method": "r²SCAN+rVV10", "program": "our DFT code", "energy_above_hull_meV_per_atom": 31, "magnetic_order_without_4f_moments": "none"}, "notes_on_the_results": {"notes": ["The cut breaks 10.5 Pr–Sb (3.24 to 3.37 Å), 5.3 Au–Sb (2.84 Å), 5.3 Pr–Au (3.48 Å), 2.6 Au–Au (3.11 Å) and 2.6 Sb–Sb (3.11 Å) bonds per nm², for the two new faces together."]}, "run_times": {"this_property": ["The learned potential PET-OMat, first guess at the structure, which DFT may not use (8 atoms): 9 s on 4 vCPUs (AMD EPYC).", "The learned potential PET-OMat, screening and relaxations of candidate slabs, 3 runs (at most 112 atoms): from 22 s (1 face) to 3.6 min (12 faces) on 16 vCPUs (AMD EPYC), summing to 4.7 min.", "Our DFT code, r²SCAN+rVV10 relaxation in a fixed cell, 4 runs (cell with vacuum): from 23 s (16 atoms, 81 k-points, 5 steps) to 98 s (32 atoms, 18 k-points, 10 steps) on 16 vCPUs (AMD EPYC), summing to 4.1 min.", "Our DFT code, r²SCAN+rVV10 single point, 8 runs: from 9 s (8 atoms, 1,183 k-points) to 67 s (32 atoms, 91 k-points, cell with vacuum) on 16 vCPUs (AMD EPYC), summing to 4.4 min.", "Together these used 3.5 vCPU-hours.", "These runs were for 4 cuts of its faces together."]}}